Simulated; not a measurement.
{"molecule": "Mo(iPrCp)2H2", "what": "The cross section and rate for the ionisation of dihydridobis(isopropylcyclopentadienyl)molybdenum by electrons, with its polarisability, in the gas", "formula": "C16H24Mo", "ligands": {"iPrCp": "isopropylcyclopentadienyl"}, "about": "Each species is calculated as one molecule in vacuum, in its lowest form found. Molecules are chosen to fill series, and some have never been made.", "series": ["The ions of MoH2X2, in the gas", "The ions of Mo(iPrCp)ₙH2, in the gas", "The ions of Mo(iPrCp)2Hₙ, in the gas"], "method": {"structure": "The lowest form found of the neutral, a singlet, from starts that the learned potential OrbMol-v2 proposed. It was relaxed in ωB97X-D3(BJ), in PySCF.", "cross_section": "The binary-encounter-Bethe (BEB) model of Kim and Rudd (Phys. Rev. A 50, 3954), a formula with no fitted constant, on the binding and kinetic energies of Hartree–Fock orbitals from PySCF 2.15.1. Those are in def2-TZVP. The level with the largest share (98%) of the orbital that ωB97X-D3(BJ)'s ion lacks is moved to ωB97M-V's vertical ionisation energy, as is any that lies above that, and the others keep Hartree–Fock's energies, which are often too deep. The rates depend strongly on those levels, so they're rougher than the peak. It's the total over all the ions that a collision gives, but leaves out excitation followed by autoionisation. Orbitals of like energies are listed together. Atoms beyond Ne have that basis uncontracted, and SBKJC core potentials, after Huo and Kim (Chem. Phys. Lett. 319, 576). Ionisation from those cores is left out.", "on_G₀W₀'s_levels": "The same sum, on ωB97X-D3(BJ)'s orbitals in that basis, with their binding energies from PySCF's G₀W₀ (density-fitted, by analytic continuation), and with no level moved. Each estimates a band of the photoelectron spectrum, without spin–orbit coupling, though beyond about 20 eV a real band often breaks up into satellites. Levels that DFT puts deeper than 40 eV only keep DFT's energies, and are marked so. A level's make-up is Löwdin's, in the free atoms' orbitals.", "dipole_and_polarisability": "ωB97M-V without its VV10 term, in PySCF, with all electrons in x2c-TZVPPall and diffuse functions. The polarisability is the electronic part alone, from the dipole in small static fields."}, "checks_against_measurements": ["On 1 measured peak cross section of a transition metal's compound, BEB on Hartree–Fock's levels is off by 0.30 Å² (2.0%), but that is too few to judge. BEB on G₀W₀'s levels is off by 9.7%.", "The rates, and the cross sections away from the peak, aren't checked.", "On 23 measured first photoelectron bands of transition metals' compounds (mostly closed shells), G₀W₀ is off by a mean of 0.25 eV (2.6%) and at most 0.7 eV, which passes the limit of 5% that was set beforehand. Their deeper levels aren't checked.", "On 16 measured polarisabilities (of hydrides, halides, three metallocenes and OsO4), ωB97M-V is off by a mean of 0.31 Å³ (3.6%), which passes the limit of 6% that was set beforehand, as do its trends. It had no case like this one, so this counts as unchecked."], "vertical_ionisation_energy_eV": {"ωB97M-V": 6.09, "PBE0-D3(BJ)": 6.01, "r²SCAN-D4": 6.03, "B2GP-PLYP-D3(BJ)": 6.14}, "Hartree–Fock_orbitals_[binding_eV,kinetic_eV,electrons]": [[7.6, 45.6, 2, "moved to the ionisation energy"], [8.9, 31.7, 2], [9.5, 34.2, 4], [10.0, 33.5, 2], [10.2, 28.2, 2], [10.6, 26.2, 2], [12.6, 32.3, 4], [12.8, 35.2, 4], [13.0, 34.6, 4], [13.5, 29.9, 2], [14.1, 31.6, 4], [14.4, 29.3, 4], [14.6, 34.2, 4], [15.0, 28.2, 2], [15.3, 32.6, 6], [15.9, 28.3, 6], [16.8, 26.5, 4], [18.6, 30.3, 4], [19.7, 31.1, 4], [20.4, 35.4, 4], [22.1, 35.8, 4], [25.1, 35.3, 4], [26.2, 40.8, 8], [29.2, 36.0, 4], [32.0, 38.7, 4], [49.8, 49.3, 6], [81.0, 32.8, 2], [305.6, 435.9, 32]], "BEB_cross_section_Å²": {"8 eV": 0.641, "10 eV": 1.58, "12 eV": 3.71, "15 eV": 7.88, "20 eV": 17.1, "30 eV": 30.6, "50 eV": 41.7, "70 eV": 43.9, "100 eV": 42.6, "200 eV": 33.6, "500 eV": 19.6, "1000 eV": 11.9}, "its_peak": {"eV": 72, "Å²": 44.0}, "BEB_rate_coefficient_for_Maxwellian_electrons_m³_per_s": {"kT = 2 eV": {"value": 2.4e-15, "with_the_methods'_highest_and_lowest_ionisation_energies": [2.4e-15, 2.5e-15]}, "kT = 3 eV": {"value": 1.3e-14, "with_the_methods'_highest_and_lowest_ionisation_energies": [1.3e-14, 1.3e-14]}, "kT = 5 eV": {"value": 6.9e-14, "with_the_methods'_highest_and_lowest_ionisation_energies": [6.8e-14, 6.9e-14]}, "kT = 10 eV": {"value": 3.2e-13, "with_the_methods'_highest_and_lowest_ionisation_energies": [3.2e-13, 3.2e-13]}}, "on_G₀W₀'s_levels": {"G₀W₀_levels_[binding_eV,kinetic_eV,electrons,make-up]": [[6.0, 44.2, 2, "78% Mo 4d"], [8.5, 33.2, 2, "88% C 2p"], [8.9, 34.9, 2, "74% C 2p, 20% Mo 4d"], [9.2, 37.4, 2, "69% C 2p, 23% Mo 4d"], [9.3, 30.1, 2, "42% H 1s, 39% Mo 4d"], [9.5, 36.0, 2, "72% C 2p, 25% Mo 4d"], [9.6, 27.5, 2, "54% H 1s, 24% Mo 4d"], [11.7, 34.5, 6, "68% C 2p, 29% H 1s"], [11.8, 37.4, 2, "76% C 2p, 20% H 1s"], [12.0, 33.8, 4, "71% C 2p, 24% H 1s"], [12.4, 31.0, 2, "81% C 2p"], [13.0, 33.0, 4, "68% C 2p, 29% H 1s"], [13.2, 33.9, 4, "74% C 2p, 22% H 1s"], [13.4, 30.3, 4, "64% C 2p, 32% H 1s"], [13.7, 30.8, 2, "72% C 2p, 22% H 1s"], [13.7, 33.1, 4, "70% C 2p, 24% H 1s"], [14.2, 30.0, 4, "72% C 2p, 21% H 1s"], [14.6, 29.2, 4, "70% C 2p, 24% H 1s"], [15.3, 27.3, 4, "70% C 2p, 22% H 1s"], [16.7, 31.3, 4, "62% C 2p, 20% H 1s"], [17.5, 30.8, 4, "52% C 2p, 26% H 1s"], [17.9, 36.1, 4, "50% C 2p, 24% C 2s"], [19.5, 36.5, 4, "38% C 2p, 33% C 2s"], [22.0, 36.4, 4, "49% C 2s, 32% H 1s"], [22.3, 41.6, 8, "53% C 2s, 30% C 2p"], [25.0, 36.7, 4, "60% C 2s, 20% C 2p"], [26.8, 39.4, 4, "64% C 2s, 22% C 2p"], [43.9, 49.6, 4, "96% Mo 4p", "DFT's"], [44.9, 48.8, 2, "94% Mo 4p", "DFT's"], [71.3, 33.0, 2, "93% Mo 4s", "DFT's"], [279.7, 435.5, 32, "99% C 1s", "DFT's"]], "BEB_cross_section_Å²": {"8 eV": 0.685, "10 eV": 2.14, "12 eV": 4.7, "15 eV": 10.7, "20 eV": 21.8, "30 eV": 37.2, "50 eV": 48.8, "70 eV": 50.7, "100 eV": 48.6, "200 eV": 37.9, "500 eV": 21.9, "1000 eV": 13.2}, "its_peak": {"eV": 69, "Å²": 50.7}, "BEB_rate_coefficient_for_Maxwellian_electrons_m³_per_s": {"kT = 2 eV": 3.1e-15, "kT = 3 eV": 1.7e-14, "kT = 5 eV": 8.7e-14, "kT = 10 eV": 3.9e-13}, "agreement": "Its first level, at 6.04 eV, is 1% below ωB97M-V's vertical ionisation energy. Its peak is 15% above that on Hartree–Fock's levels, and its rate at kT = 3 eV is 28% above theirs."}, "in_ωB97M-V": {"dipole_moment_D": 1.1, "mean_polarisability_Å³": 31.5}, "atoms_in_ωB97X-D3(BJ)_Å": "Mo 0.000 0.000 0.000; C 1.797 -1.100 0.827; C 1.315 -0.294 1.904; C 0.918 -0.785 3.281; C 0.415 -2.230 3.271; C -0.083 0.142 3.974; C 1.403 1.066 1.489; C 1.948 1.129 0.172; C 2.199 -0.221 -0.233; H 1.893 -2.183 0.835; H 1.855 -0.764 3.871; H 0.173 -2.557 4.294; H -0.493 -2.313 2.652; H 1.168 -2.925 2.869; H -0.309 -0.228 4.986; H -1.021 0.188 3.399; H 0.305 1.167 4.074; H 1.104 1.927 2.082; H 2.176 2.036 -0.383; H 2.656 -0.530 -1.172; C -0.916 -1.578 -1.330; C -2.016 -0.847 -0.785; C -3.163 -1.456 -0.010; C -3.855 -0.455 0.915; C -4.162 -2.083 -0.993; C -1.898 0.501 -1.223; C -0.738 0.631 -2.041; C -0.134 -0.667 -2.115; H -0.750 -2.648 -1.210; H -2.735 -2.262 0.610; H -3.131 0.016 1.596; H -4.352 0.342 0.337; H -4.631 -0.957 1.515; H -3.674 -2.831 -1.638; H -4.985 -2.578 -0.453; H -4.600 -1.310 -1.647; H -2.580 1.309 -0.968; H -0.412 1.536 -2.550; H 0.747 -0.926 -2.698; H -0.764 1.342 0.646; H -0.913 -0.609 1.251", "run_times": ["ωB97X-D3(BJ) relaxations of a neutral species, with its vibrations, and its single points in four functionals and with spin–orbit coupling, and its ions at that structure, its Hartree–Fock orbitals and its dipole in small fields, in PySCF (41 atoms): 3,759 s on 32 vCPUs (AMD EPYC).", "ωB97X-D3(BJ) single points of a neutral and its cation, with the neutral's Hartree–Fock orbitals and G0W0 levels, in PySCF (41 atoms): 928 s on 32 vCPUs (AMD EPYC)."]}